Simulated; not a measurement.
{"formula": "Zr3Cu4Sn2", "space_group": "P-62m", "property": "orbital make-up of the electronic states", "method": {"name": "r²SCAN, with Löwdin's projections of the states", "program": "our DFT code", "known_error": "In our tests on 61 crystals, our DFT code and VASP agreed within 0.05 eV on a centre and 1 point on a share nine times in ten, but another choice of orbitals often changes a share by 10 to 60% of itself, and typically moves a centre by 0.1 eV, or by 0.3 for an early metal's d and 0.7 for a metal's p."}, "notes": ["Our DFT code projects the states on free atoms' orbitals, made orthogonal by Löwdin's method, and our own script averages over energy, so counts and shares are approximate.", "A shell's centre is the mean energy of the middle 80% of its filled states, over all its element's atoms, and its marks are the means around their 10% and 90% points. Its count includes its share of the bonds, so a formally empty shell has one too.", "Energies are from the Fermi level, and states are counted down to −12 eV, or −17 for Zr 4d, Sn 5s and Sn 5p. A shell may have gaps between its marks, so its centre is a mean and needn't be a level. Weight in a distant band can pull a mark far out, and the centre too.", "Densities of states are of both spins, and are converged to about 5%, except beside narrow peaks and in dips. Those at the Fermi level are averaged over about 0.1 eV, so beside a steep edge they take in its tail.", "The rest of the states lies in shells that aren't named, such as most elements' outer s, or in no orbital, as between the atoms. Most metals' empty p shells aren't projected on, so their neighbours' counts and shares take in part of that weight.", "These states are calculated without spin–orbit coupling, which would split Sn 5p."], "structure": {"cell": {"a": 6.593, "c": 4.223}, "sites": [["Zr", "3f", 0.394, 0, 0], ["Cu", "1a", 0, 0, 0], ["Cu", "3g", 0.7763, 0, 0.5], ["Sn", "2d", "1/3", "2/3", 0.5]], "relaxed_in": "r²SCAN", "starting_structure": "a calculated one from the Alexandria database"}, "values": {"filled_shells": {"Zr 4d": {"electrons_per_atom": 3.2, "centre_eV": -2.18, "lower_mark_eV": -5.5, "upper_mark_eV": -0.5}, "Cu 3d": {"electrons_per_atom": 9.7, "centre_eV": -3.28, "lower_mark_eV": -4.3, "upper_mark_eV": -2.2}, "Sn 5s": {"electrons_per_atom": 1.3, "centre_eV": -8.32, "lower_mark_eV": -9.6, "upper_mark_eV": -4.4}, "Sn 5p": {"electrons_per_atom": 3.2, "centre_eV": -3.12, "lower_mark_eV": -5.4, "upper_mark_eV": -1.1}}, "states_at_the_fermi_level_per_eV_per_atom": 0.44, "mean_states_per_eV_per_atom_in_ranges_from_the_fermi_level": {"−1.5 to 0 eV": 0.58, "−0.3 to 0 eV": 0.38, "0 to 0.3 eV": 0.36, "0 to 1.5 eV": 0.61}, "shares_at_the_fermi_level_percent": {"Zr 4d": 71, "Cu 3d": 12, "Sn 5p": 7, "Sn 5s": 1, "the rest": 10}, "states_at_the_fermi_level_per_eV_per_atom_of_its_element": {"Zr 4d": 0.93, "Cu 3d": 0.12, "Sn 5s": 0.01, "Sn 5p": 0.15}}, "ground_state": {"method": "r²SCAN", "program": "our DFT code", "energy_above_hull_meV_per_atom": 66, "magnetic_order": "none"}, "notes_on_the_results": {"notes": ["Within 1.5 eV of the Fermi level the density of states, per eV and atom and averaged over about 0.1 eV, is highest (1.16) at +0.85 eV. It stays above half of that from +0.58 to +1.18 eV. Within 1.5 eV of the Fermi level it is lowest (0.26) at +0.25 eV."]}, "run_times": {"this_property": ["Our DFT code, r²SCAN single point with density of states (9 atoms, 324 k-points, 2,304-point k-mesh for the density of states): 26 s on 16 vCPUs (AMD EPYC)."]}}